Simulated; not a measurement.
{"formula": "YbMgF4", "space_group": "C2/c", "property": "plasma frequency and Fermi velocity", "method": {"name": "r²SCAN", "program": "The DFT code and BoltzTraP2 26.3.1", "known_error": "In our tests on 28 metals, its plasma frequencies missed the measured ones by 13% in the median and were mostly too high, most of all in the magnets Fe and FeSn, at 1.7 and 2.6 times the measured."}, "notes": ["BoltzTraP2 interpolated the bands from 998 irreducible k-points. The sums over the Fermi surface are at 300 K, without spin–orbit coupling. The plasma frequency is Drude's, unscreened. All electrons are taken to have one mean free path λ, which isn't calculated. Correlations that make electrons heavier are left out.", "The remaining notes are on the crystal's structure and ground state.", "r²SCAN binds trivalent Yb too weakly, by about 0.6 eV for each Yb atom beyond its usual error, and divalent YbCl₂ by 0.4, in our tests against measurement."], "caution": "Some of these results are doubtful; see the notes after them.", "structure": {"cell": {"a": 6.99, "b": 10.972, "c": 5.112, "beta": 129.05}, "sites": [["Yb", "4e", 0, 0.1363, 0.25], ["Mg", "4e", 0, 0.5873, 0.25], ["F", "8f", 0.1462, 0.2917, 0.6489], ["F", "8f", 0.2321, 0.471, 0.229]], "relaxed_in": "r²SCAN", "starting_structure": "a calculated one from the Alexandria database"}, "values": {"plasma_frequency_eV": 0.85, "rms_fermi_velocity_1e5_m_per_s": 1.32, "resistivity_times_mean_free_path_1e-16_ohm_m2": 240, "lowest_plasma_frequency_eV": 0.84, "highest_plasma_frequency_eV": 0.86, "resistivity_times_mean_free_path_along_best_axis_1e-16_ohm_m2": 229, "resistivity_times_mean_free_path_along_worst_axis_1e-16_ohm_m2": 249}, "ground_state": {"method": "r²SCAN", "program": "dft", "energy_above_hull_meV_per_atom": 42, "magnetic_order": "none"}, "notes_on_the_results": {"notes": ["The plasma frequency is 0.86 eV at 7° from c and 0.84 across that direction, with a root mean square of 0.85. On their own k-mesh, these sums have 0.20 states per eV and atom at the Fermi level.", "The resistivity times λ is 229 × 10⁻¹⁶ Ω m² at 14° from the normal to the ab plane, 243 at 14° from a and 249 along b, with a harmonic mean of 240.", "r²SCAN puts ytterbium's filled 4f states too high, so the real crystal may be a semiconductor, with no Fermi surface.", "In this method it has few carriers, whose number rests on a slight overlap of the bands, so these figures are only rough.", "The remaining notes are on the crystal's structure and ground state.", "r²SCAN puts ytterbium's filled 4f states too high, which often closes a gap. In that functional the crystal's electrons nearly fill whole bands, so the real one may well be a semiconductor.", "Spin–orbit coupling takes the ground state's density of states at the Fermi level from 0.25 to 0.00 per eV per atom."]}, "run_times": {"this_property": ["r²SCAN single point with band energies, 5 runs (12 atoms, 288 k-points): from 8 s to 40 s (both of those: bands at 320 k-points) on 16 vCPUs, summing to 1.9 min.", "BoltzTraP2, band interpolation and Boltzmann transport, 3 runs (12 atoms, 15 bands): from 9 s (151 irreducible k-points) to 13 s (998 irreducible k-points) on 4 vCPUs (AMD EPYC), summing to 32 s.", "Together these used 33 vCPU-minutes."]}}